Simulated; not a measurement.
{"material": "amorphous Hf₅₉Al₃₆Zr₅ oxide", "family": "optical oxide films and glasses", "design": {"base": "Hf", "second": "Zr", "second_percent": 5, "third": "Al", "third_percent": 36, "fourth": null, "fourth_percent": 0}, "nominal_atomic_percent": {"Al": 12.77, "Hf": 20.92, "O": 64.54, "Zr": 1.77}, "method": "The learned potential PET-MAD-S 1.6 cooled 6 melts of about 99 atoms (starting temperature 4000 to 4400 K) at 89 to 98 K/ps, with its pressure corrected to DFT's, to 45% of their starting temperature, and then to 300 K in a few ps. r²SCAN+rVV10 then relaxed each glass's atoms and volume at 0 K. Springs kept the hot anions from pairing. So fast a quench leaves more disorder than a real glass has, and the composition may really crystallise or unmix. VASP then calculated the cells in r²SCAN+rVV10 at one k-point, without spin. A learned potential proposes how the ions follow a strain or a field, and directions in which it slides are pinned. That can leave one cell's modulus a fifth too high. The moduli are Voigt's averages, an upper bound. Neighbours are counted within 1.32 times the cation's usual distance to its three nearest anions, and their means are over the cations. The mean bond length averages each kind of bond's median. The formation energy is from the elements' crystals and molecules, with no correction. The electrons' responses are plain r²SCAN's. The spectrum is of independent electrons on a finer mesh, with the empty bands raised by HSE06's shift. Tauc's line is fitted where α is 30,000 to 200,000 per cm, and no gap is given where it ends well below the cells' lowest transitions. The index is at 633 nm, from ε∞ in a finite field, with that spectrum's dispersion.", "check_against_measurements": {"summary": "Against measurements on dense films and bulk glasses of oxides and oxynitrides, this method's mean error, and its root-mean-square error in a change, were: density 1% low and 5% (45 cases); Young's modulus 18% low and 21% (29 cases); index 1% high and 3% (34 cases); dielectric constant κ 3% low and 37% (76 cases); Tauc gap 13% low and 23% (31 cases, and 1 with no value). Over amorphous materials of all sorts, they were 1% high and 2% for 50 bond lengths, and 1% high and 13% for 53 coordination numbers. No formation energy or thermal conductivity was compared.", "properties": {"density": {"bar": "met", "least_change_taken_as_resolved": "12%"}, "Young's modulus": {"bar": "missed, with an error in a change of 21% (23% among films), against a bar of 11% and 64% for predicting no change", "least_change_taken_as_resolved": "26%"}, "refractive index": {"bar": "missed, with an error in a change of 4.1% among films, against a bar of 3.5% and 19% for predicting no change", "least_change_taken_as_resolved": "7%"}, "dielectric constant κ": {"bar": "missed, with an error in a change of 37% (45% among films), against a bar of 15% and 90% for predicting no change", "least_change_taken_as_resolved": "57%"}, "Tauc gap": {"bar": "missed, with an error in a change of 23%, against a bar of 9% and 39% for predicting no change", "least_change_taken_as_resolved": "26%"}, "mean bond length": {"bar": "missed, with an error in a change of 2.7% among films, against a bar of 2% and 22% for predicting no change", "least_change_taken_as_resolved": "4%"}, "mean coordination number": {"bar": "missed, with an error in a change of 13% (15% among films), against a bar of 10% and 69% for predicting no change", "least_change_taken_as_resolved": "17%"}}}, "density_g_per_cm3": {"mean": 7.456, "standard_error": 0.049, "cells": 6}, "youngs_modulus_gpa": {"mean": 160.095, "standard_error": 7.757, "cells": 6}, "refractive_index": {"mean": 1.977, "standard_error": 0.008, "cells": 4}, "static_dielectric_constant": {"mean": 15.963, "standard_error": 0.513, "cells": 4}, "tauc_gap_ev": {"mean": 5.402, "standard_error": 0.114, "cells": 4}, "mean_coordination": {"mean": 5.838, "standard_error": 0.044, "cells": 6}, "mean_bond_length_angstrom": {"mean": 2.028, "standard_error": 0.002, "cells": 6}, "formation_energy_ev_per_atom": {"mean": -3.547, "standard_error": 0.007, "cells": 6}, "neighbours": {"Al": {"O": {"number": 4.829, "median_distance_angstrom": 1.832}}, "Hf": {"O": {"number": 6.411, "median_distance_angstrom": 2.109}}, "O": {"Al": {"number": 0.961, "median_distance_angstrom": 1.832}, "Hf": {"number": 2.081, "median_distance_angstrom": 2.109}, "Zr": {"number": 0.168, "median_distance_angstrom": 2.149}}, "Zr": {"O": {"number": 6.4, "median_distance_angstrom": 2.149}}}, "spectrum": {"note": "Near and below the gap it includes the defect states that so fast a quench leaves.", "photon_energy_ev": [4.4, 4.9, 5.4, 5.9, 6.4, 6.9, 7.4, 7.9, 8.4], "epsilon_2": [0.0, 0.002, 0.035, 0.236, 0.781, 1.708, 2.944, 3.896, 4.297]}, "notes_on_the_results": {"remarks": ["HSE06's highest filled and lowest empty levels at Γ, which may be a defect's, lie 5.43, 5.11, 4.73, 5.28 eV apart in the cells. It puts the six levels on each side of the gap 1.14 eV further apart, on average, than r²SCAN does.", "Tauc's line is fitted to the cells' mean r²SCAN spectrum of independent electrons, raised by that much, where α is 30,000 to 200,000 cm⁻¹. α first reaches 10,000 cm⁻¹ at 5.60 eV and 100,000 cm⁻¹ at 6.40 eV.", "The cells' own indices are 1.962, 1.967, 1.999, 1.981, and those cells' mean density is 7.457 g/cm³."]}, "run_times": ["melt and quench on the learned potential PET-MAD-S 1.6 (with VASP's single points, to correct its pressure), 6 runs (96 to 101 atoms): 6,547 to 9,695 s each on 4 vCPUs (AMD EPYC).", "r²SCAN+rVV10 relaxation in VASP, 6 runs (96 to 101 atoms): 281 to 577 s each on 16 vCPUs (AMD EPYC).", "r²SCAN response to a field in VASP, 4 runs (96 to 101 atoms): 1,040 to 1,860 s each on 16 vCPUs (AMD EPYC).", "r²SCAN+rVV10 force constants in VASP, 4 runs (96 to 101 atoms): 471 to 540 s each on 16 vCPUs (AMD EPYC, Intel Xeon).", "r²SCAN+rVV10 elastic constants in VASP, 6 runs (96 to 101 atoms): 698 to 1,400 s each on 16 vCPUs (AMD EPYC, Intel Xeon).", "HSE06 levels in VASP, 4 runs (96 to 101 atoms): 155 to 257 s each on 16 vCPUs (AMD EPYC, Intel Xeon).", "r²SCAN optical spectrum in VASP, 4 runs (96 to 101 atoms): 437 to 953 s each on 16 vCPUs (AMD EPYC, Intel Xeon)."]}